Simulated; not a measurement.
{"formula": "MnScInS4", "space_group": "Imma", "property": "orbital make-up of the electronic states", "method": {"name": "r²SCAN, with Löwdin's projections of the states", "program": "our DFT code", "known_error": "In our tests on 61 crystals, our DFT code and VASP agreed within 0.05 eV on a centre and 1 point on a share nine times in ten, but another choice of orbitals often changes a share by 10 to 60% of itself, and typically moves a centre by 0.1 eV, or by 0.3 for an early metal's d and 0.7 for a metal's p."}, "notes": ["Our DFT code projects the states on free atoms' orbitals, made orthogonal by Löwdin's method, and our own script averages over energy, so counts and shares are approximate.", "A shell's centre is the mean energy of the middle 80% of its filled states, over all its element's atoms, and its marks are the means around their 10% and 90% points. Its count includes its share of the bonds, so a formally empty shell has one too.", "Energies are from the Fermi level, and states are counted down to −12 eV, or −17 for Sc 3d, In 5s, In 5p and S 3p. A shell may have gaps between its marks, so its centre is a mean and needn't be a level. Weight in a distant band can pull a mark far out, and the centre too.", "Densities of states are of both spins, and are converged to about 5%, except beside narrow peaks and in dips. Those at the Fermi level are averaged over about 0.1 eV, so beside a steep edge they take in its tail.", "The rest of the states lies in shells that aren't named, such as most elements' outer s, or in no orbital, as between the atoms. Most metals' empty p shells aren't projected on, so their neighbours' counts and shares take in part of that weight.", "The d shell of Sc is wide enough to take in part of the neighbours' states, so its weight in the filled states and at the Fermi level can be too high.", "These states are calculated without spin–orbit coupling, which would split In 5p.", "The remaining notes are on the crystal's structure and ground state.", "r²SCAN can give a metal moments that are too large, or that the real one lacks, and can choose the wrong order."], "caution": "The crystal's structure or ground state is in some doubt; see the notes after the results.", "structure": {"cell": {"a": 7.502, "b": 7.579, "c": 10.731}, "sites": [["Mn", "4c", 0.25, 0.25, 0.25], ["Sc", "4a", 0, 0, 0], ["In", "4e", 0, 0.25, 0.6342], ["S", "8h", 0, 0.0216, 0.2397], ["S", "8i", 0.2352, 0.25, 0.0067]], "relaxed_in": "r²SCAN", "starting_structure": "a calculated one from the Alexandria database"}, "values": {"filled_shells": {"Mn 3d": {"electrons_per_atom": 5.3, "centre_eV": -2.93, "lower_mark_eV": -4.3, "upper_mark_eV": -0.9}, "Sc 3d": {"electrons_per_atom": 1.5, "centre_eV": null, "lower_mark_eV": null, "upper_mark_eV": -2.0}, "In 5s": {"electrons_per_atom": 0.9, "centre_eV": -7.49, "lower_mark_eV": -13.5, "upper_mark_eV": -4.2}, "In 5p": {"electrons_per_atom": 1.5, "centre_eV": null, "lower_mark_eV": null, "upper_mark_eV": -2.5}, "S 3p": {"electrons_per_atom": 4.9, "centre_eV": -3.25, "lower_mark_eV": -5.3, "upper_mark_eV": -1.5}}, "states_at_the_fermi_level_per_eV_per_atom": 0.009, "mean_states_per_eV_per_atom_in_ranges_from_the_fermi_level": {"−1.5 to 0 eV": 0.23, "−0.3 to 0 eV": 0.077, "0 to 0.3 eV": 0.009, "0 to 1.5 eV": 0.098}, "shares_at_the_fermi_level_percent": {"S 3p": 53, "Mn 3d": 30, "Sc 3d": 8, "In 5s": 4, "the rest": 4}, "states_at_the_fermi_level_per_eV_per_atom_of_its_element": {"Mn 3d": 0.019, "Sc 3d": 0.005, "In 5s": 0.002, "In 5p": 0.0, "S 3p": 0.008}}, "ground_state": {"method": "r²SCAN", "program": "our DFT code", "energy_above_hull_meV_per_atom": 27, "magnetic_order": "antiferromagnetic"}, "notes_on_the_results": {"notes": ["Part of Sc 3d lies far down, among the s bands, which pull its lower mark down to −10.4 eV, and can pull its centre too, which comes out at −3.75 eV, so neither is given as a value.", "Part of In 5p lies far down, among the s bands, which pull its lower mark down to −13.1 eV, and can pull its centre too, which comes out at −6.85 eV, so neither is given as a value.", "Within 1.5 eV of the Fermi level the density of states, per eV and atom and averaged over about 0.1 eV, is highest (0.66) at −0.65 eV. It stays above half of that from −0.78 to −0.43 eV. Unaveraged, it is under 0.002, as in a gap or a very light band, from about −1.23 to −0.93 eV.", "The remaining notes are on the crystal's structure and ground state.", "The ground state's bands, in r²SCAN, touch or overlap only slightly, and that functional can close a real gap."]}, "run_times": {"this_property": ["Our DFT code, r²SCAN single point with density of states (28 atoms, 100 k-points, 486-point k-mesh for the density of states, spin-polarised): 92 s on 16 vCPUs (AMD EPYC)."]}}